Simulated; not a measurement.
{"formula": "Ba4B11O20F", "space_group": "Cmc2_1", "property": "relaxed structure and ground state", "method": {"name": "PBE", "program": "dft", "in_general": "The crystal is relaxed with density functional theory in a plane-wave PAW code, using PBE, a GGA functional, with spin. DFT starts from a learned potential's guess (PET-MAD or PET-OMat) where that lies near the starting structure, and from the starting structure too where the guess goes far. A few collinear magnetic orders are tried wherever a moment survives, and the relaxation keeps the starting symmetry unless such an order lowers it. All this is at 0 K, for perfectly ordered crystals, without zero-point energy, spin–orbit coupling, a Hubbard U or long-range dispersion forces."}, "values": {"volume_Å3_per_atom": 12.59, "density_g_per_cm3": 3.69, "formation_energy_eV_per_atom": -2.697, "band_gap_eV": 4.95, "least_direct_gap_eV": 4.98, "magnetic_order": "none"}, "structure": {"cell": {"a": 19.071, "b": 10.87, "c": 8.745}, "sites": [["Ba", "4a", 0, 0.0833, 0], ["Ba", "4a", 0, 0.3283, 0.3576], ["Ba", "8b", 0.1751, 0.2468, 0.6966], ["B", "4a", 0, 0.3162, 0.762], ["B", "8b", 0.0649, 0.4083, -0.0084], ["B", "8b", 0.1479, 0.2517, 0.0959], ["B", "8b", 0.1642, 0.0984, 0.3067], ["B", "8b", 0.1829, 0.0322, 0.042], ["B", "8b", 0.1884, 0.4641, 0.0188], ["O", "4a", 0, 0.2387, 0.6415], ["O", "4a", 0, 0.4692, 0.0291], ["O", "8b", 0.0628, 0.3533, 0.8327], ["O", "8b", 0.0795, 0.3092, 0.1019], ["O", "8b", 0.1211, 0.496, 0.4943], ["O", "8b", 0.145, 0.142, -0.0044], ["O", "8b", 0.157, 0.0785, 0.4611], ["O", "8b", 0.1682, 0.0015, 0.2062], ["O", "8b", 0.1692, 0.2177, 0.2554], ["O", "8b", 0.2029, 0.3396, 0.0369], ["O", "8b", 0.2404, 0.4479, 0.5228], ["F", "4a", 0, 0.0847, 0.2913]], "relaxed_in": "PBE", "starting_structure": "a measured one from the Crystallography Open Database", "before_relaxation": {"space_group": "Cmc2_1", "cell": {"a": 18.811, "b": 10.715, "c": 8.603}, "sites": [["Ba", "4a", 0, 0.0865, 0], ["Ba", "4a", 0, 0.3266, 0.3717], ["Ba", "8b", 0.1743, 0.2508, 0.7132], ["B", "4a", 0, 0.3301, 0.7835], ["B", "8b", 0.0645, 0.4166, 0.0134], ["B", "8b", 0.1469, 0.2542, 0.1118], ["B", "8b", 0.1617, 0.0993, 0.3238], ["B", "8b", 0.1805, 0.0322, 0.059], ["B", "8b", 0.1903, 0.4664, 0.0361], ["O", "4a", 0, 0.2413, 0.6697], ["O", "4a", 0, 0.4785, 0.0554], ["O", "8b", 0.0621, 0.3686, 0.8509], ["O", "8b", 0.079, 0.3133, 0.1162], ["O", "8b", 0.1223, 0.4896, 0.5211], ["O", "8b", 0.143, 0.1431, 0.0106], ["O", "8b", 0.1534, 0.0794, 0.4788], ["O", "8b", 0.1665, 0.0025, 0.2238], ["O", "8b", 0.168, 0.2201, 0.2725], ["O", "8b", 0.2033, 0.3413, 0.0495], ["O", "8b", 0.2431, 0.4474, 0.5357], ["F", "4a", 0, 0.0881, 0.2976]]}}, "measured": ["Measured at an unlisted temperature: a = 18.811 Å, b = 10.715 Å and c = 8.603 Å (Wu et al., Journal of the American Chemical Society, 2013; COD 4119492). The relaxed volume is 4.5% larger. In the measured cell, the relaxed fractional coordinates put every atom within 0.17 Å of its measured place."], "notes_on_the_results": {"notes": ["Relaxed Ba₄B₁₁O₂₀F: space group Cmc2_1, 72 atoms in the primitive cell, 12.59 Å³ per atom, 3.69 g/cm³", "Neighbours: Ba1 has 2 F at 2.55 and 2.58 Å and 4 O (2 at 2.84 and 2 at 3.02 Å) [5 more O at 3.49 to 3.56 Å]. Ba2 has 7 O (4 at 2.66 to 2.71 and 3 at 3.18 to 3.26 Å) and 1 F at 2.71 Å [2 more O at 3.56 Å]. Ba3 has 10 O at 2.70 to 3.39 Å [4 more O at 3.87 to 3.96 Å]. B1, B4 and B6 have 3 O at 1.35 to 1.41 Å. B2, B3 and B5 have 4 O at 1.44 to 1.51 Å. O1 has 1 B at 1.35 Å and 3 Ba (1 at 2.67 and 2 at 3.38 Å). O2, O3, O7, O8 and O11 have 2 B at 1.37 to 1.51 Å (117 to 128° apart) and 1 Ba at 2.66 to 2.94 Å. O4, O6 and O10 have 2 B at 1.39 to 1.51 Å (118 to 121° apart) and 2 Ba at 2.71 to 3.19 Å. O5 has 2 B at 1.37 and 1.49 Å (117° apart) and 2 Ba at 3.18 and 3.39 Å. O9 has 2 B at 1.38 and 1.50 Å (121° apart) and 1 Ba at 3.04 Å. F has 3 Ba (1 at 2.55, 1 at 2.58 and 1 at 2.71 Å). The shortest Ba–B distance is 3.28 Å.", "DFT ends in this structure both from the starting structure and from a learned potential's guess.", "Formation energy: −2.697 eV per atom, from bcc Ba (space group Im-3m), α-rhombohedral B (space group R-3m), O₂ molecules and F₂ molecules.", "Magnetism: no moments survive from a start with parallel spins.", "Band gap (PBE): 4.95 eV, indirect, from the zone-boundary point k = (1, 0, 0) to Γ. The least direct gap is 4.98 eV, at Γ. Here k is in the reciprocal axes of the conventional cell."]}, "run_times": {"this_calculation": ["The learned potential PET-MAD, first guess at the structure, which DFT may not use (72 atoms): 32 s on 4 vCPUs (AMD EPYC).", "PBE single point, 3 runs (72 atoms): from 20 s to 36 s (both of those: 16 k-points, spin-polarised) on 16 vCPUs, summing to 81 s.", "PBE relaxation, 2 runs (72 atoms): 26 s (8 k-points, 7 steps) and 31 s (16 k-points, 8 steps) on 16 vCPUs (AMD EPYC).", "PBE single point with band energies, 2 runs (72 atoms, 16 k-points): 18 s (bands at 8 k-points) and 58 s (bands at 39 k-points) on 16 vCPUs.", "Together these used 59 vCPU-minutes."]}}